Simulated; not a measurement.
{"formula": "GeSe", "space_group": "R-3m", "property": "electric field gradients and quadrupole couplings", "method": {"name": "r²SCAN+rVV10", "program": "dft", "known_error": "In our tests on 74 crystals, 83 quadrupole couplings of various elements lay typically 10% from the measured ones, and within 25% four times in five, though small ones can be far off."}, "notes": ["The gradients are for atoms at rest. Vzz is the tensor's principal value of largest size. A coupling is the size of eQVzz/h, for the isotope's tabulated quadrupole moment Q (Stone, IAEA, INDC(NDS)-0833, 2021)."], "caution": "The crystal's structure or ground state is in some doubt; see the notes after the results.", "values": {"sites": {"Ge": {"Vzz_1e21_V_per_m2": -5.98, "asymmetry": 0.0, "Vzz_axis": "along c", "isotope": "73Ge", "quadrupole_coupling_size_MHz": 28.3, "highest_NQR_line_MHz": 4.72}, "Se": {"Vzz_1e21_V_per_m2": -9.17, "asymmetry": 0.0}}}, "structure": {"cell": {"a": 3.757, "c": 23.292}, "sites": [["Ge", "6c", 0, 0, 0.1252], ["Se", "6c", 0, 0, 0.4012]], "relaxed_in": "r²SCAN+rVV10", "starting_structure": "a calculated one from the Alexandria database"}, "ground_state": {"method": "r²SCAN+rVV10", "program": "dft", "energy_above_hull_meV_per_atom": 0, "magnetic_order": "none"}, "notes_on_the_results": {"notes": ["By Löwdin's projections, Ge's p orbital along the axis of Vzz holds 0.82 electrons, and the two across it 0.70 each on average. These counts move charge from anions to cations, so they compare only between sites with like neighbours, and to about 0.03 electron. In our tests an imbalance of under 0.2 electron followed the gradient poorly.", "The remaining notes are on the crystal's structure and ground state.", "In r²SCAN+rVV10, a gap as narrow as this crystal's is often half the real one, or less."]}, "run_times": {"this_property": ["r²SCAN+rVV10 single point with electric field gradients (4 atoms, 400 k-points): 6 s on 4 vCPUs (AMD EPYC).", "r²SCAN+rVV10 single point (4 atoms, 400 k-points): 9 s on 4 vCPUs (AMD EPYC).", "Together these used 60 vCPU-seconds."]}}